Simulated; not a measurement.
{"formula": "Sr6Mg7H26", "space_group": "C2/m", "property": "phonon spectrum", "method": {"name": "harmonic phonons by finite displacements in r²SCAN", "program": "Our DFT code for the forces and phonopy 4.13 for the interpolation, with our own scripts for the force constants and sums", "known_error": "In our tests of r²SCAN, 11 of 136 crystals with a measured structure had an imaginary mode, and in 7 crystals whose lowest mode was at 20i to 73i cm⁻¹, VASP's lay within 9 cm⁻¹ of it."}, "notes": ["The force constants are from frozen waves at 6 distinct wavevectors, on a superlattice that is at least 11 Å across.", "The LO–TO splitting is from Born charges and ε∞ found by perturbation theory in our DFT code with r²SCAN.", "The zone's boundary is listed only where a wave doubles the cell.", "The dispersion's lines are in the reciprocal axes of the conventional cell, and run from Γ up to the wave that doubles the primitive cell. A point with * is interpolated, which is least sure for the lowest branches, and can make a real mode imaginary. At ζ = 0 the longitudinal modes have their shift for that direction. Only the lowest and the highest modes are listed, and … stands for the rest.", "A negative frequency is an imaginary one.", "Wavevectors q are in the reciprocal axes of the conventional cell.", "The remaining notes are on the crystal's structure and ground state.", "The measured crystal that matches it was made under high pressure, and may be only metastable at normal pressure.", "The gap in r²SCAN is typically 20 to 30% too narrow, by our tests."], "caution": "Some of these results are doubtful; see the notes after them.", "structure": {"cell": {"a": 18.14, "b": 5.618, "c": 11.55, "beta": 128.45}, "sites": [["Sr", "4i", 0.1443, 0, 0.4064], ["Sr", "4i", 0.1598, 0, 0.9018], ["Sr", "4i", 0.3512, 0, 0.8455], ["Mg", "2a", 0, 0, 0], ["Mg", "4h", 0, 0.2441, 0.5], ["Mg", "4i", 0.2783, 0, 0.2901], ["Mg", "4i", 0.4844, 0, 0.2207], ["H", "4i", 0.0931, 0, 0.5771], ["H", "4i", 0.1291, 0, 0.1684], ["H", "4i", 0.3503, 0, 0.0764], ["H", "4i", 0.3849, 0, 0.6708], ["H", "4i", 0.4122, 0, 0.4231], ["H", "8j", 0.0124, 0.2264, 0.6789], ["H", "8j", 0.0263, 0.2535, 0.9162], ["H", "8j", 0.2452, 0.2588, 0.6193], ["H", "8j", 0.2483, 0.2662, 0.8537]], "relaxed_in": "r²SCAN", "starting_structure": "a measured one, of the deuterated compound, from the Crystallography Open Database"}, "values": {"has_imaginary_modes": true, "most_imaginary_frequency_cm-1": -188, "most_imaginary_at": "q = (1, 0, 0)", "highest_frequency_cm-1": 1513, "optical_frequencies_at_gamma_cm-1": [-164, 51, 66, 72, 76, 76, 85, 86, 90, 101, 101, 112, 118, 125, 125, 129, 131, 136, 164, 164, 177, 186, 197, 209, 225, 228, 231, 233, 238, 238, 239, 249, 251, 252, 276, 283, 327, 376, 389, 430, 498, 499, 500, 509, 539, 558, 565, 574, 617, 627, 633, 637, 656, 663, 678, 687, 687, 695, 708, 715, 739, 763, 770, 782, 785, 792, 819, 823, 825, 848, 854, 865, 869, 871, 883, 885, 895, 895, 944, 963, 992, 1003, 1009, 1020, 1020, 1047, 1053, 1067, 1086, 1100, 1106, 1164, 1167, 1171, 1172, 1183, 1194, 1204, 1227, 1238, 1245, 1266, 1278, 1283, 1289, 1307, 1316, 1324, 1363, 1393, 1402, 1417, 1451, 1511], "frequencies_at_zone_boundary_cm-1": {"q = (1, 0, 0)": [-188, 52, 55, 63, 68, 72, 74, 75, 79, 82, 87, 88, 94, 98, 110, 113, 117, 123, 124, 138, 139, 158, 166, 176, 196, 206, 206, 214, 228, 229, 236, 236, 242, 245, 247, 260, 263, 269, 269, 337, 354, 426, 452, 497, 505, 507, 520, 533, 552, 564, 598, 621, 624, 627, 651, 663, 666, 674, 687, 688, 696, 735, 738, 761, 762, 770, 786, 788, 819, 820, 847, 852, 853, 856, 862, 868, 877, 883, 889, 916, 918, 955, 962, 999, 1000, 1012, 1019, 1020, 1047, 1054, 1067, 1087, 1108, 1122, 1161, 1171, 1173, 1181, 1185, 1186, 1208, 1238, 1244, 1261, 1263, 1283, 1283, 1289, 1314, 1316, 1343, 1363, 1397, 1398, 1420, 1452, 1513], "q = (1, 0, 1/2)": [-178, 29, 42, 53, 53, 69, 70, 75, 78, 85, 97, 98, 101, 104, 107, 111, 119, 129, 129, 129, 147, 157, 163, 173, 176, 203, 210, 216, 225, 231, 231, 233, 240, 245, 256, 258, 262, 266, 272, 334, 379, 424, 445, 468, 503, 504, 522, 561, 567, 575, 580, 623, 634, 638, 647, 654, 660, 669, 684, 684, 703, 721, 733, 739, 762, 784, 787, 809, 813, 824, 843, 846, 854, 864, 868, 871, 874, 884, 888, 897, 924, 948, 966, 1001, 1001, 1018, 1020, 1022, 1046, 1063, 1075, 1076, 1103, 1106, 1164, 1171, 1172, 1176, 1189, 1192, 1234, 1236, 1237, 1240, 1252, 1262, 1274, 1302, 1326, 1330, 1360, 1370, 1387, 1388, 1423, 1451, 1512], "q = (0, 0, 1/2)": [-170, 46, 49, 52, 63, 69, 70, 71, 74, 75, 86, 94, 94, 106, 110, 112, 117, 129, 131, 134, 150, 152, 155, 172, 178, 207, 213, 214, 224, 230, 231, 235, 244, 248, 259, 260, 263, 270, 271, 338, 353, 427, 436, 456, 502, 503, 533, 538, 562, 575, 582, 627, 634, 643, 648, 652, 669, 671, 684, 691, 694, 729, 739, 748, 764, 774, 796, 803, 807, 820, 836, 847, 852, 853, 866, 868, 882, 883, 902, 917, 922, 957, 961, 991, 1004, 1006, 1016, 1020, 1046, 1053, 1075, 1077, 1108, 1123, 1164, 1165, 1169, 1185, 1186, 1191, 1235, 1238, 1238, 1239, 1252, 1271, 1282, 1286, 1328, 1330, 1360, 1367, 1385, 1391, 1425, 1452, 1512], "q = (1/2, 1/2, 0)": [66, 71, 72, 73, 79, 82, 85, 88, 93, 97, 101, 101, 104, 109, 115, 122, 127, 131, 145, 154, 170, 171, 189, 191, 212, 213, 218, 220, 220, 228, 230, 239, 246, 252, 261, 264, 272, 312, 319, 331, 367, 407, 461, 478, 508, 518, 556, 562, 569, 588, 595, 615, 622, 635, 646, 659, 667, 674, 703, 708, 718, 732, 742, 748, 758, 776, 779, 780, 800, 804, 810, 837, 845, 854, 868, 870, 872, 891, 918, 925, 932, 956, 961, 968, 970, 994, 998, 1040, 1048, 1059, 1126, 1129, 1137, 1160, 1168, 1176, 1176, 1178, 1188, 1192, 1212, 1218, 1222, 1245, 1246, 1266, 1271, 1273, 1307, 1338, 1361, 1370, 1391, 1401, 1416, 1432, 1506], "q = (1/2, 1/2, 1/2)": [67, 69, 70, 72, 84, 84, 87, 91, 93, 95, 98, 101, 106, 113, 114, 119, 130, 141, 158, 161, 162, 170, 173, 180, 207, 216, 217, 223, 224, 229, 231, 245, 248, 249, 250, 269, 272, 311, 330, 330, 367, 393, 486, 492, 511, 519, 542, 549, 558, 593, 595, 609, 630, 634, 644, 658, 659, 682, 695, 715, 724, 734, 736, 744, 756, 768, 784, 789, 807, 808, 814, 837, 837, 856, 860, 870, 871, 903, 905, 926, 935, 957, 962, 963, 978, 994, 998, 1037, 1047, 1060, 1128, 1131, 1151, 1152, 1156, 1168, 1174, 1182, 1189, 1197, 1199, 1210, 1222, 1256, 1262, 1269, 1280, 1282, 1302, 1321, 1341, 1387, 1393, 1404, 1414, 1430, 1506]}, "dispersion_cm-1": {"(ζ, 0, 0)": {"ζ = 0": [-164, 0, 0, 0, 51, 66, 72, 76, 76, 85, 86, 90, 101, 101, 117, 118, 125, "…", 1400, 1402, 1419, 1451, 1511], "ζ = 1/2*": [-176, 36, 42, 53, 59, 63, 71, 73, 75, 85, 87, 92, 96, 101, 113, "…", 1390, 1402, 1419, 1452, 1512], "ζ = 1": [-188, 52, 55, 63, 68, 72, 74, 75, 79, 82, 87, 88, 94, 98, 110, "…", 1397, 1398, 1420, 1452, 1513]}, "(0, ζ, 0)": {"ζ = 0": [-164, 0, 0, 0, 54, 66, 72, 76, 83, 85, 86, 90, 101, 101, 112, 118, 125, "…", 1393, 1402, 1417, 1451, 1511], "ζ = 1/2*": [61, 67, 73, 73, 80, 84, 85, 93, 93, 96, 98, 99, 106, 112, 116, "…", 1389, 1401, 1416, 1431, 1507], "ζ = 1": [-188, 52, 55, 63, 68, 72, 74, 75, 79, 82, 87, 88, 94, 98, 110, "…", 1397, 1398, 1420, 1452, 1513]}, "(0, 0, ζ)": {"ζ = 0": [-164, 0, 0, 0, 51, 66, 72, 76, 76, 85, 87, 90, 101, 101, 113, 118, 125, "…", 1396, 1402, 1421, 1451, 1511], "ζ = 1/4*": [-167, 27, 33, 44, 54, 68, 69, 73, 74, 85, 89, 91, 95, 102, 111, "…", 1391, 1397, 1423, 1451, 1511], "ζ = 1/2": [-170, 46, 49, 52, 63, 69, 70, 71, 74, 75, 86, 94, 94, 106, 110, "…", 1385, 1391, 1425, 1452, 1512]}}, "density_of_states": {"bin_width_cm-1": 100, "percent_of_modes": [10, 11, 12, 2, 3, 5, 7, 8, 8, 6, 5, 7, 7, 5, 2, 1], "percent_imaginary": 0.5}, "mean_frequency_cm-1": null, "zero_point_energy_meV_per_atom": null, "vibrational_entropy_J_per_K_mol_atoms": null, "isochoric_heat_capacity_J_per_K_mol_atoms": null}, "ground_state": {"method": "r²SCAN", "program": "our DFT code", "energy_above_hull_meV_per_atom": 3, "magnetic_order": "none"}, "notes_on_the_results": {"notes": ["There are imaginary modes at 4 of the 6 wavevectors that were calculated. The lowest calculated mode is 188i cm⁻¹ at the zone-boundary point q = (1, 0, 0). It has 83% of its kinetic energy on H. H moves furthest. So the crystal would distort at 0 K, unless zero-point motion prevents it. Heat can make such a structure stable, which harmonic phonons can't show.", "The optical frequencies at Γ are without the shift of the longitudinal modes, which takes none above the highest.", "The sums over the modes don't count as values, since they need every mode to be real. With every imaginary mode, which is 0.5% of all, taken as a real one of the same size, the sums over the zone give a mean frequency of 670 cm⁻¹, a zero-point energy of 124.6 meV per atom, and at 298 K an entropy of 13.7 and a heat capacity of 12.6 J/(K·mol of atoms). The lowest gap in the spectrum runs from 1452 to 1506 cm⁻¹."]}, "run_times": {"this_property": ["Our DFT code, r²SCAN single point (39 atoms, 24 k-points): 23 s on 4 vCPUs (AMD EPYC).", "Our DFT code, r²SCAN single point, 301 runs: from 6 s (39 atoms, 24 k-points) to 30 s (78 atoms, 12 k-points) on 16 vCPUs (AMD EPYC), summing to 86 min.", "Our DFT code, r²SCAN DFPT permittivity and Born charges with their ground state (39 atoms, 24 k-points, further k-points of its own for the field's response): 23 s on 16 vCPUs (AMD EPYC).", "phonopy, phonon spectrum and thermal properties from given force constants (39 atoms): 74 s on 4 vCPUs (Intel Xeon).", "phonopy, phonon density of states from given force constants (39 atoms): 21 s on 4 vCPUs (Intel Xeon).", "phonopy, phonon dispersion from given force constants (39 atoms): 2 s on 4 vCPUs (Intel Xeon).", "Together these used 23 vCPU-hours."]}}